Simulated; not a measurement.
{"formula": "Th3PuN6", "space_group": "P-1", "property": "magnetic ground state among collinear orders", "method": {"name": "r²SCAN", "program": "dft", "known_error": "On compounds of Ce, Yb and the actinides in our tests, it told rightly whether a magnet has a net moment or is an antiferromagnet in 29 of 41, and gave moments to 30 of 43 that have no magnetic order."}, "notes": ["The moments are spins alone, and a site's is that within a sphere whose radius is about 0.4 of its atom's shortest bond.", "A label such as Pu1 counts that element's sites, in the structure's order.", "The values with spin–orbit coupling rest on a further run, with no atom moved and the spins started along c. All the others leave it out. A small change in an actinide's spin doesn't show that the coupling matters little.", "A partly filled 5f shell has several states in r²SCAN, and a calculation can end in one that is up to 0.1 eV per atom above the lowest, with another gap and another ranking of the magnetic orders. An order of the 5f electrons can distort a crystal far more here than it really does: in our tests it strained a cubic one by 3.5%.", "The moments on plutonium are the spins alone, without the orbital moment, which opposes the spin and is usually as large or larger. The real moments on plutonium, and their order, may be quite different, or they may vanish.", "r²SCAN puts the filled 5f levels of plutonium too high and the empty ones too low, so the real gap may be much wider than r²SCAN's.", "With spin–orbit coupling a gap in r²SCAN is usually too narrow, so it needn't be nearer the real one than the gap without."], "caution": "Some of these results are doubtful; see the notes after them.", "values": {"magnetic_order": "antiferromagnetic", "kind_of_order_is_decided_in_this_method": false, "net_moment_μB_per_formula_unit": 0.0, "site_moments_μB": {"Pu1": [2.26, -2.26], "Pu2": [2.29, -2.29], "N1": [0.07, -0.07], "N2": [0.07, -0.07], "N4": [0.13, -0.13], "N5": [0.07, -0.07], "N6": [0.05, -0.05], "N3": [0.15, -0.15]}, "with_spin_orbit": {"sizes_of_spin_moments_μB": {"Pu": 2.06}}, "without_it_on_the_same_k_points": {"sizes_of_spin_moments_μB": {"Pu": 2.28}}, "list_of_orders_from_another_structure_or_filling": [{"order": "the ground state's order (spins opposed in none of the Pu–Pu pairs at 5.84 Å, 2/3 at 6.12 Å and 2/3 at 6.99 Å)", "energy_meV_per_magnetic_atom": -91}, {"order": "spins opposed in half of the Pu–Pu pairs at 5.84 Å, half at 6.12 Å and 1/3 at 6.99 Å", "energy_meV_per_magnetic_atom": -91}, {"order": "spins opposed in all of the Pu–Pu pairs at 5.84 Å, 1/3 at 6.12 Å and 2/3 at 6.99 Å", "energy_meV_per_magnetic_atom": -90}, {"order": "spins opposed in half of the Pu–Pu pairs at 5.84 Å, half at 6.12 Å and half at 6.99 Å", "energy_meV_per_magnetic_atom": -89}, {"order": "parallel spins", "energy_meV_per_magnetic_atom": 0}]}, "structure": {"cell": {"a": 6.928, "b": 7.005, "c": 7.053, "alpha": 91.99, "beta": 91.51, "gamma": 92.37}, "sites": [["Th", "2i", 0.0562, 0.7552, 0.5634], ["Th", "2i", 0.2481, 0.4415, 0.946], ["Th", "2i", 0.438, 0.9417, 0.2501], ["Pu", "1a", 0, 0, 0], ["Pu", "1h", 0.5, 0.5, 0.5], ["N", "2i", 0.0328, 0.6971, 0.8998], ["N", "2i", 0.0919, 0.9646, 0.302], ["N", "2i", 0.2136, 0.4436, 0.5753], ["N", "2i", 0.2899, 0.0874, 0.9667], ["N", "2i", 0.4143, 0.802, 0.5574], ["N", "2i", 0.4419, 0.5895, 0.1943]], "relaxed_in": "r²SCAN", "starting_structure": "a calculated one from the Alexandria database"}, "ground_state": {"method": "r²SCAN", "program": "dft", "energy_above_hull_meV_per_atom": 11}, "notes_on_the_results": {"notes": ["By their coarse meshes of k-points, the list's energies can be several meV off.", "The crystal's relaxation began in space group R-3 with 20 atoms in the primitive cell, and didn't keep that symmetry.", "The magnetic order is undecided, since the lowest states are too close to rank with confidence. One of them has a net moment of 2.0 μB per formula unit, and the values are for another. Spins are parallel out to 6.10 Å, and opposed in all of the Pu1–Pu2 pairs at 6.12 Å and in all at 6.16 Å. The spins form alternating (1 −1 0) layers, 5.0 Å apart.", "This is the lowest state found from ten collinear starts. The list's distances and energies, per Pu, are from rougher runs with fewer k-points, on the structure to which parallel spins first relaxed. With the two compared states relaxed and with the full k-points, this state lies 0.3 meV per Pu below parallel spins. The list leaves out further states, from +3.5 up. In the list, the state at 0 is a metal.", "The starting structure's symmetry leaves electrons in a partly filled degenerate level, which this order's lower symmetry splits. Parallel spins weren't found with the same distortion, so the small difference between the two may hold more than a coupling of the spins.", "Spin–orbit coupling, which the search of orders leaves out, splits an f shell's levels by itself, so the real crystal may gain nothing by distorting.", "The list is from before parallel spins gained 104 meV per Pu, so its differences hold much of that gain, and aren't couplings of the spins.", "The ground state's band edges weren't searched for again with spin–orbit coupling, so its gap with that may be too wide."]}}